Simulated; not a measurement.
{"formula": "VS3", "space_group": "P2_1/m", "property": "band gap and magnetic moments under pressure", "method": {"name": "r²SCAN+rVV10, from cells of slightly less and more volume with the shape and atoms relaxed, at 0 K", "program": "dft", "known_error": "In our tests of r²SCAN on nine mostly stiff crystals without moments, the gap's dE/d ln V was on average 1.0 eV from the measured one and its dE/dP 7 meV per GPa, though a soft crystal's error per GPa can be many times that, and those tests say nothing of a magnet's slopes."}, "notes": ["Its molecules, chains or layers are only weakly bound to one another, so the modulus, and any slope per GPa, is rough.", "The remaining notes are on the crystal's structure and ground state.", "Without a U, the gap in r²SCAN+rVV10 of a compound with moments on an open d shell can be several times too narrow.", "r²SCAN+rVV10 can choose the wrong magnetic order, or give one to a crystal that really has none."], "caution": "Some of these results are doubtful; see the notes after them.", "values": {"gap_slope_with_pressure_meV_per_GPa": -40.7, "gap_slope_with_log_volume_eV": 1.58, "least_direct_gap_slope_with_log_volume_eV": 0.87, "log_moment_slope_with_log_volume": 0.54, "hydrostatic_bulk_modulus_GPa": 38.9}, "structure": {"cell": {"a": 4.859, "b": 3.341, "c": 8.851, "beta": 97.57}, "sites": [["V", "2e", 0.2143, 0.25, 0.3495], ["S", "2e", 0.0349, 0.25, 0.8182], ["S", "2e", 0.6263, 0.25, 0.8242], ["S", "2e", 0.7382, 0.25, 0.4535]], "relaxed_in": "r²SCAN+rVV10", "starting_structure": "a calculated one from the Alexandria database"}, "ground_state": {"method": "r²SCAN+rVV10", "program": "dft", "energy_above_hull_meV_per_atom": 23, "band_gap_eV": 0.46, "magnetic_order": "antiferromagnetic"}, "notes_on_the_results": {"notes": ["With 2% less and more volume (steps of 0.02 in ln V), and the shape and atoms relaxed, in the same magnetic order, the pressure changes by +0.86 and −0.69 GPa, which is a bulk modulus of 38.9 GPa. Each 1% of volume changes a by 0.23%, b by 0.14% and c by 0.63%, and the angles too.", "The r²SCAN+rVV10 gap changes by −33 meV when squeezed and by +30 meV when stretched, so dE/d ln V is 1.58 eV and dE/dP is −40.7 meV per GPa.", "The least direct gap changes by −18 meV when squeezed and by +17 meV when stretched, so its dE/d ln V is 0.87 eV and its dE/dP is −22.3 meV per GPa.", "The integral of the spin density's size, which is 0.38 μB per atom, changes by −1.13% when squeezed and by +1.01% when stretched, so d ln m/d ln V is 0.54.", "A slope of under 1 eV in the volume is within the method's error, so even its sign is unsure.", "The remaining notes are on the crystal's structure and ground state.", "Learned potentials relaxed some other structures of this formula and put them higher, and DFT didn't calculate them, so one may still be lower."]}, "run_times": {"this_property": ["r²SCAN+rVV10 relaxation in a fixed cell, 11 runs (16 atoms, 168 k-points, spin-polarised): from 17 s (1 step) to 43 s (5 steps) on 16 vCPUs (AMD EPYC), summing to 5.1 min.", "r²SCAN+rVV10 single point with band energies, 3 runs (16 atoms, 168 k-points, bands at 97 k-points, spin-polarised): 21 to 28 s each on 16 vCPUs (AMD EPYC), summing to 72 s.", "Together these used 1.7 vCPU-hours."]}}